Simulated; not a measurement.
{"formula": "NaSO2", "space_group": "P2/c", "property": "band gap", "method": {"name": "HSE06, without phonons or spin–orbit coupling, but for the values that name the coupling", "program": "dft", "known_error": "In our tests on 150 semiconductors to which it gave 1 to 4 eV, HSE06 missed the measured gap by 0.3 eV on average, and was up to about 1 eV too narrow in ionic ones."}, "notes": ["Coordinates of k are in the reciprocal axes of the conventional cell."], "values": {"band_gap_eV": 3.46, "gap_type": "direct", "valence_top_at": "zone-boundary point k = (0.5, 0.5, 0)", "conduction_bottom_at": "zone-boundary point k = (0.5, 0.5, 0)", "least_direct_gap_eV": 3.46, "band_gap_with_spin_orbit_eV": 3.46}, "structure": {"cell": {"a": 6.414, "b": 6.438, "c": 6.588, "beta": 119.54}, "sites": [["Na", "4g", 0.237, 0.1506, 0.0212], ["S", "4g", 0.3073, 0.3474, 0.5705], ["O", "4g", 0.1801, 0.1895, 0.6428], ["O", "4g", 0.3833, 0.2414, 0.413]], "relaxed_in": "r²SCAN", "starting_structure": "a measured one from the Crystallography Open Database"}, "ground_state": {"method": "r²SCAN", "program": "dft", "energy_above_hull_meV_per_atom": 185, "band_gap_eV": 2.7, "magnetic_order": "none"}, "notes_on_the_results": {"notes": ["Spin–orbit coupling doesn't change the gap in r²SCAN on this structure, and so is taken not to change HSE06's."]}, "run_times": {"this_property": ["HSE06 single point with band energies (16 atoms, 36 k-points, bands at 5 k-points): 15 s on 16 vCPUs (AMD EPYC).", "r²SCAN+SOC single point with band energies (16 atoms, 36 k-points, with a search for the band edges over many further k-points): 11 s on 16 vCPUs (AMD EPYC).", "Together these used 6.9 vCPU-minutes.", "Of these, the runs added for a study of the band edges with spin–orbit coupling (methods run: r²SCAN+SOC) used 2.9 vCPU-minutes.", "A calculation may also rest on runs that weren't added for it."]}}